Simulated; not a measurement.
{"formula": "RbBi2Br7", "space_group": "P-1", "property": "lattice thermal conductivity", "of": {"temperature_K": 600}, "method": {"name": "the phonons' Boltzmann equation with three-phonon, four-phonon and isotope scattering, and wave-like tunnelling between branches, on forces from r²SCAN+rVV10", "program": "The DFT code, phono3py 4.13 and FourPhonon 1.3, with our own scripts for the force constants", "known_error": "In our tests near 300 K, some in PBEsol, crystals that were too anharmonic for this method or had imaginary modes came out at 0.3 to 4 times the measured value."}, "notes": ["The crystal is taken as perfectly ordered, and any mixing of its elements on one kind of site, as in a solid solution, would usually lower the conductivity, and greatly if their masses differ widely.", "An element's sites are numbered in the order in which the structure lists them.", "Wavevectors q are in the reciprocal axes of the conventional cell.", "The vibrations are calculated without spin–orbit coupling, which can shift them with such heavy atoms.", "The remaining notes are on the crystal's structure and ground state.", "Without spin–orbit coupling, the gap in r²SCAN+rVV10 of a compound of Pb, Bi or Po can be far wider than the real one, as it is in PbTe and Bi₂Te₃.", "With spin–orbit coupling a gap in r²SCAN+rVV10 is usually too narrow, so it needn't be nearer the real one than the gap without."], "caution": "Some of these results are doubtful; see the notes after them.", "values": {"conductivity_W_per_m_K": null}, "structure": {"cell": {"a": 7.459, "b": 9.521, "c": 10.451, "alpha": 75.66, "beta": 84.46, "gamma": 76.63}, "sites": [["Rb", "2i", 0.1072, 0.1397, 0.1963], ["Bi", "2i", 0.1897, 0.292, 0.5663], ["Bi", "2i", 0.3715, 0.643, 0.1224], ["Br", "2i", -0.0057, 0.7809, 0.1599], ["Br", "2i", 0.135, 0.6244, 0.5713], ["Br", "2i", 0.2263, 0.0092, 0.5561], ["Br", "2i", 0.2481, 0.4881, 0.947], ["Br", "2i", 0.382, 0.876, 0.9208], ["Br", "2i", 0.3872, 0.3417, 0.328], ["Br", "2i", 0.4541, 0.7987, 0.2986]], "relaxed_in": "r²SCAN+rVV10", "starting_structure": "a calculated one from the Materials Project"}, "ground_state": {"method": "r²SCAN+rVV10", "program": "dft", "energy_above_hull_meV_per_atom": 6, "magnetic_order": "none"}, "notes_on_the_results": {"notes": ["The conductivity isn't settled, since in displacements as large as thermal motion's at 600 K the cubic forces are 35.2% of the harmonic ones, and we trust force constants of the lattice at rest only up to 30%. The fitted force constants give no imaginary phonon.", "Its phonons' widths are on average 33.8% of their frequencies, counting none as over 100%, where we trust this perturbation theory only up to 8%. Without four-phonon scattering, whose calculated rates are unsure once they are so high, the mean width would be 16.1%. The solution itself came to 0.20 W/(m K), as a mean over directions. That and the figures below may be far off, and count as no values. In our tests, crystals that were too anharmonic mostly came out at 0.4 to 0.9 times their measured conductivities, but CuI at 4 times. The force constants were fitted to the forces in 142 randomly displaced supercells, with Born charges found by perturbation theory with r²SCAN.", "By direction, the solution came to 0.20 W/(m K) along a, 0.19 along b and 0.22 along c, and its principal values are 0.19, 0.20 and 0.23. The lowest lies 8° from b.", "The heat capacity is 1.18 MJ/(m³ K). In displacements as large as classical thermal motion's, the cubic forces are 35% of the harmonic ones. The strongest bonds set that figure, which says little of a loosely held atom. Over all the modes, most of which carry little heat, the phonons' widths are on average 33.8% of their frequencies, and would be 16.1% without four-phonon scattering. Four-phonon collisions make 39% of the scattering of those that carry the heat.", "Half of the heat is carried by phonons below 17 cm⁻¹, and nine tenths below 157, in a spectrum that reaches 205. Half is carried by free paths of over 0.80 nm, in modes that hold 1.1% of the heat capacity. Half is carried by phonons that are faster than 0.95 km/s, and half by those that live longer than 0.84 ps. These medians follow whichever modes still carry the heat, so more scattering can raise them.", "By frequency, in steps of 20 cm⁻¹ from zero, the shares of the heat are 54, 14, 6, 3, 2, 4, 3, 6 and 6%, with 3% above 180. By branch, counted from the lowest at each wavevector, the first 6 carry 16, 23, 18, 2, 2 and 1%, and the other 54 together 37%.", "These are the 8 modes with the largest shares of the heat on this mesh of 315 wavevectors, each with its number of equivalent wavevectors, its frequency, speed and lifetime, and their joint share: branch 3 at q = (1/9, 0, 0), ×2, 10 cm⁻¹, 2.0 km/s, 4.5 ps, 3.3%; branch 3 at q = (0, 1/7, 0), ×2, 11 cm⁻¹, 2.1 km/s, 3.5 ps, 2.8%; branch 3 at q = (0, 0, 1/5), ×2, 15 cm⁻¹, 2.1 km/s, 2.1 ps, 2.4%; branch 2 at q = (0, 0, 1/5), ×2, 8 cm⁻¹, 1.2 km/s, 6.1 ps, 2.1%; branch 2 at q = (1/9, 0, 0), ×2, 6 cm⁻¹, 1.2 km/s, 7.6 ps, 1.9%; branch 3 at q = (0, 1/7, 1/5), ×2, 17 cm⁻¹, 2.2 km/s, 1.7 ps, 1.8%; branch 2 at q = (0, 1/7, 0), ×2, 6 cm⁻¹, 1.2 km/s, 6.4 ps, 1.7%; branch 1 at q = (0, 1/7, 0), ×2, 5 cm⁻¹, 1.00 km/s, 8.4 ps, 1.6%. The modes nearest Γ also stand for the longer waves that the mesh misses, so their shares, and those of the lowest frequencies, depend on the mesh. The four-phonon rates are sampled at random, so the lifetime and share of a mode that is scattered mostly that way can be far off.", "It would be 12% higher without four-phonon scattering, the same with one isotope of each element, and the same by relaxation times. Tunnelling between modes gives 84% of it, or 0.17 W/(m K), which is left out of the shares of the heat above. Our own correction for the longest sound waves, which phono3py's mesh samples poorly, gives 2% of the conductivity. In grains of 100 nm, whose walls scatter every phonon, it is 0.20 W/(m K), or 100% as much. That includes 0.17 W/(m K) of tunnelling, which was calculated again with the walls' scattering added to the modes' widths. Of the heat in those grains, tunnelling aside, half is carried below 18 cm⁻¹ and nine tenths below 157, and the lowest three branches carry 56%. With tunnelling, the conductivity within such a grain is 0.20 W/(m K) along a, 0.19 along b and 0.22 along c. Tunnelling isn't calculated again for the mean values without four-phonon scattering and with one isotope of each element, but is held at 0.17 W/(m K).", "By the fitted force constants, the lowest optical mode at Γ is 22 cm⁻¹, with 61% of its kinetic energy on Br (20% on Br5 and 19% on Br1), 22% on Bi (17% on Bi1) and 17% on Rb; and the lowest mode of the waves that double the cell, at q = (1/2, 1/2, 0), is 13 cm⁻¹, with 69% of its kinetic energy on Br (31% on Br5 and 14% on Br1) and 25% on Bi (15% on Bi1). Under 40 cm⁻¹ the fit can be off by tens of cm⁻¹, and can hide a weak instability. A mode can be low because its atoms are heavy, so these shares needn't show which atom is held most loosely.", "At 600 K its phonons are strongly damped. Heat then also shifts their frequencies, which is left out, and can change the value by a third or more.", "A separate calculation of its harmonic spectrum, by frozen waves, found no imaginary mode at its own wavevectors."]}, "run_times": {"this_property": ["Drawing of randomly displaced supercells: 3 s on 4 vCPUs (AMD EPYC).", "r²SCAN+rVV10 single point, 142 runs: from 6 s (60 atoms, 2 k-points) to 52 s (100 atoms, 2 k-points) on 16 vCPUs, summing to 38 min.", "r²SCAN+rVV10 single point, 4 runs (60 atoms, 1 k-point): 15 s each on 4 vCPUs (AMD EPYC), summing to 60 s.", "r²SCAN DFPT permittivity and Born charges with their ground state (20 atoms, 18 k-points, further k-points of its own for the field's response): 46 s on 16 vCPUs (Intel Xeon).", "phono3py and FourPhonon, phonon Boltzmann transport with three-phonon scattering and randomly sampled four-phonon processes, after a fit of force constants to given forces (20 atoms, 315 three-phonon q-points): 13 min on 16 vCPUs (AMD EPYC).", "Together these used 14 vCPU-hours."]}}